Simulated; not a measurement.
{"formula": "BrCl", "space_group": "Cmcm", "property": "electric field gradients and quadrupole couplings", "method": {"name": "r²SCAN+rVV10", "program": "dft", "known_error": "In our tests on 74 crystals, 83 quadrupole couplings of various elements lay typically 10% from the measured ones, and within 25% four times in five, though small ones can be far off."}, "notes": ["The gradients are for atoms at rest. Vzz is the tensor's principal value of largest size. A coupling is the size of eQVzz/h, for the isotope's tabulated quadrupole moment Q (Stone, IAEA, INDC(NDS)-0833, 2021).", "The remaining notes are on the crystal's structure and ground state.", "The gap of a halide in r²SCAN+rVV10 is typically 25 to 35% too narrow, by our tests."], "structure": {"cell": {"a": 6.391, "b": 4.568, "c": 7.703}, "sites": [["Br", "4a", 0, 0, 0], ["Cl", "4c", 0, 0.3131, 0.25]], "relaxed_in": "r²SCAN+rVV10", "starting_structure": "a calculated one from the Materials Project"}, "values": {"sites": {"Br": {"Vzz_1e21_V_per_m2": 125, "asymmetry": 0.08, "isotope": "79Br", "quadrupole_coupling_size_MHz": 936, "highest_NQR_line_MHz": 469}, "Cl": {"Vzz_1e21_V_per_m2": -26.0, "asymmetry": 0.57, "Vzz_axis": "along a", "isotope": "35Cl", "quadrupole_coupling_size_MHz": 51.3, "highest_NQR_line_MHz": 27.0}}}, "ground_state": {"method": "r²SCAN+rVV10", "program": "dft", "energy_above_hull_meV_per_atom": 0, "magnetic_order": "none"}, "notes_on_the_results": {"notes": ["By Löwdin's projections, Cl's p orbital along the axis of Vzz holds 1.99 electrons, and the two across it 1.55 each on average. These counts move charge from anions to cations, so they compare only between sites with like neighbours, and to about 0.03 electron. In our tests such counts followed large changes of a gradient, but not always those of about 10%.", "The remaining notes are on the crystal's structure and ground state.", "The crystal's relaxation began in space group Cmc2_1 with 4 atoms in the primitive cell, and ended within 0.03 Å of the higher symmetry of space group Cmcm."]}, "run_times": {"this_property": ["r²SCAN+rVV10 single point with electric field gradients (4 atoms, 336 k-points): 5 s on 4 vCPUs (AMD EPYC).", "r²SCAN+rVV10 single point (4 atoms, 336 k-points): 9 s on 4 vCPUs (AMD EPYC).", "Together these used 56 vCPU-seconds."]}}